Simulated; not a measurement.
{"formula": "Sc5P2", "space_group": "P-1", "property": "magnetic ground state among collinear orders", "method": {"name": "r²SCAN", "program": "dft", "known_error": "On metals with no moment on V to Ni or in an f shell in our tests, it told rightly whether a magnet has a net moment or is an antiferromagnet in 4 of 7, gave moments to 7 of 18 that have no magnetic order, and made weak magnets' moments several times too large. Its competing phases and elements may have used any of our builds. Put on one zero, their energies agreed within 0.13 meV per atom in nine of ten, but about one magnetic run in fifty ended in another state."}, "notes": ["The moments are spins alone, and a site's is that within a sphere whose radius is about 0.4 of its atom's shortest bond.", "A label such as Sc5 counts that element's sites, in the structure's order."], "caution": "Some of these results are doubtful; see the notes after them.", "values": {"magnetic_order": "antiferromagnetic", "kind_of_order_is_decided_in_this_method": true, "net_moment_μB_per_formula_unit": 0.0, "site_moments_μB": {"Sc5": [0.13, -0.13], "Sc1": [0.07, -0.07], "Sc4": [0.07, -0.07], "Sc2": [0.22, -0.22]}, "list_of_orders": [{"order": "parallel spins", "energy_meV_per_magnetic_atom": 0}, {"order": "spins opposed in half of the Sc–Sc pairs at 3.16 Å and all at 4.61 Å", "energy_meV_per_magnetic_atom": 4.6}, {"order": "no moments", "energy_meV_per_magnetic_atom": 8.6}]}, "structure": {"cell": {"a": 5.873, "b": 6.8, "c": 7.624, "alpha": 83.08, "beta": 70.83, "gamma": 89.85}, "sites": [["Sc", "2i", 0.0054, 0.4414, 0.2986], ["Sc", "2i", 0.1803, 0.1761, 0.9509], ["Sc", "2i", 0.1822, 0.9005, 0.3255], ["Sc", "2i", 0.3714, 0.6994, 0.9434], ["Sc", "2i", 0.3922, 0.2503, 0.4933], ["P", "2i", 0.1999, 0.9099, 0.6984], ["P", "2i", 0.4533, 0.586, 0.2658]], "relaxed_in": "r²SCAN", "starting_structure": "a calculated one from the Alexandria database"}, "ground_state": {"method": "r²SCAN", "program": "dft", "energy_above_hull_meV_per_atom": 25}, "notes_on_the_results": {"notes": ["By their coarse meshes of k-points, the list's energies can be several meV off.", "The crystal's relaxation began in space group C2/c with 14 atoms in the primitive cell, and didn't keep that symmetry.", "Spins are parallel out to 3.63 Å, and opposed in all of the Sc5–Sc5 pairs at 3.65 Å and in all of the Sc2–Sc2 pairs at 4.67 Å. The spins form (1 −1 1) layers 1.1 to 1.5 Å apart, three up and three down. DFT often gives a metal weak moments that the real one lacks, so this one's may not be real.", "This is the lowest state found from 11 collinear starts. The list's distances and energies, per magnetic atom, are from rougher runs with fewer k-points, on the structure relaxed from parallel spins. The order that ends lowest has all at 4.61 Å opposed. With the two compared states relaxed and with the full k-points, this state lies 6.0 meV per magnetic atom below parallel spins. The atoms that count as magnetic here are 2/5 of the Sc."]}}